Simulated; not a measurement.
{"step": "CCHCHC* + O* → CCHCC* + OH*", "face": "Rh(211)", "about": "Part of a network of reactions for the thermal atomic layer deposition of Rh on itself. The slab was cut from the crystal at rev-vdW-DF2's lattice (a = 3.811 Å), and is 8.4 Å thick, with its lowest 50% of atoms held. It has (111) terraces three atoms wide, between (100) steps. In rev-vdW-DF2's tests of this slab with Cl, CO and an adatom, a finer k-mesh than the energies' moved an energy of adsorption by up to 0.02 eV (1.3%), a wider cell (where the site was the same) by 0.006 eV (0.4%), and more held layers by 0.03 eV (1.7%), where the percentages are of those energies' mean size. The clean slab has no moment in rev-vdW-DF2, but r²SCAN+rVV10 has a magnetic state that is 2 meV an atom lower, which isn't used.", "method": "Plane-wave PAW DFT in our DFT code. rev-vdW-DF2 made the structures and vibrations, from starts that learned potentials proposed, and r²SCAN+rVV10, optB88-vdW and RPBE are single points on those structures. optB88-vdW is close kin to rev-vdW-DF2, so their agreement shows little, and RPBE has no dispersion, so it binds large fragments too weakly. A star marks what is adsorbed. Each fragment is alone in its cell on a clean face, where a film that grows is crowded and rough. Energies are electronic, with no zero-point energy unless they say so. The slab is Rh72, with its lowest 36 atoms held, in a cell of 1.07 nm² by 25 Å, with a dipole correction. Its k-mesh is 2×2 shifted for structures and 3×3 for energies, which are extrapolated from a Gaussian smearing of 0.2 eV. Each energy had a search for lower electronic states. rev-vdW-DF2's also tested for a magnet, and the other methods have spin only where it found one. Wavenumbers are with the slab held still, so by the reduced mass the stretch of a bond to one of its atoms is too low, by up to about half where that atom is much the lighter. Reactants and products are each at their lowest found, and apart, from runs that aren't among those timed here. Atoms count as bonded within 1.22 times the sum of their covalent radii plus 0.1 Å, and hollows of different stacking aren't told apart.", "search": "The learned potential PET-MAD began 18 scans and 40 guesses with the bonds half made, and refined the lowest, which it also tried at 24 other places. Another learned potential climbed from 32 copies of the lowest tops. DFT tried 3 of the lowest paths, and a lower one may exist. Moves between sites and conformers are taken to be faster than the step. One calculator jumped between all these structures, which is the likely cause of any warning on its trajectory's energy.", "known_errors": ["Against 15 barriers of small molecules on Ru, Rh, Ir and NiAl, derived from measurements (three are those of functionals that match molecular beams, one of them RPBE), the mean absolute error was 0.41 eV (46% of the mean size) in rev-vdW-DF2, 0.50 (55%) in r²SCAN+rVV10, 0.35 (39%) in optB88-vdW and 0.16 (18%) in RPBE. On average rev-vdW-DF2 put the 7 from the gas 0.56 eV (77%) too low, the 5 splittings on the surface 0.29 eV (31%) too low and the 3 recombinations 0.28 eV (22%) too high. In rev-vdW-DF2, 29 differences between them of over 0.2 eV (0.87 on average) were 58% off, and 86% had the right sign. So rev-vdW-DF2 missed our pass mark (0.2 eV and 25%, with differences under 50% off and 85% right in sign). RPBE met it. Trends between faces are barely tested. No measured case had a halogen, a precursor or a large ligand, or was on Mo or a silicide.", "A random 162 steps were searched again on PET-MAD alone, about three times as hard and from another seed. In rev-vdW-DF2 its top was over 0.1 eV lower (about 14% of a typical barrier) in 24, and that much higher in 11. Only 10 of the lower ones were converged saddles that lead to the products, and those were at most 0.5 eV lower.", "As a test of the program alone, VASP made r²SCAN+rVV10 single points on the same structures for 1099 steps of smaller fragments without spin. Its barriers differed from our DFT code's by a mean 0.004 eV (0.6% of their mean size), and by at most 0.03."], "outcome": "The top is a saddle that was converged on DFT's forces, with a negative curvature along its mode. DFT relaxations from its two sides gave the structures before and after it. Those could stop at 0.05 eV/Å, so either may be a shelf and no true minimum.", "top_above_the_reactants_eV": {"rev-vdW-DF2": 1.62, "r²SCAN+rVV10": 1.67, "optB88-vdW": 1.53, "RPBE": 1.53, "range": "0.14 eV, 9% of their mean size (0.14 eV without RPBE)"}, "reaction_energy_eV": {"rev-vdW-DF2": 0.46, "r²SCAN+rVV10": 0.45, "optB88-vdW": 0.57, "RPBE": 0.58, "range": "0.13 eV, 25% of their mean size (0.12 eV without RPBE)", "signs": "agree"}, "rates": {"about": "By transition-state theory, at kT/h over the highest in free energy of the top and the two sides, with no tunnelling, diffusion or count of equivalent paths. Where two fragments meet, a constant is per site, and is to be multiplied by both coverages. The adsorbate's atoms vibrate harmonically on a rigid slab, with imaginary modes and those under 50 cm⁻¹ raised to that, which understates the entropy of what is loosely bound.", "°C": [200, 300, 400], "forward": {"rev-vdW-DF2_zero_point_change_to_the_top_eV": -0.06, "rev-vdW-DF2_prefactor_over_the_top_at_300_°C_per_s": "1.1e+13", "log10_rate_constant_per_s": {"rev-vdW-DF2": [-3.6, -0.6, 1.4], "r²SCAN+rVV10": [-4.2, -1.1, 1.0], "optB88-vdW": [-2.7, 0.1, 2.1], "RPBE": [-2.6, 0.1, 2.1], "range": [1.6, 1.2, 1.1], "range_without_RPBE": [1.5, 1.2, 1.1]}}, "backward": {"rev-vdW-DF2_zero_point_change_to_the_top_eV": 0.01, "rev-vdW-DF2_prefactor_over_the_top_at_300_°C_per_s": "2.5e+12", "log10_rate_constant_per_s": {"rev-vdW-DF2": [0.0, 2.2, 3.7], "r²SCAN+rVV10": [-0.8, 1.5, 3.1], "optB88-vdW": [2.0, 3.8, 5.1], "RPBE": [2.2, 3.9, 5.2], "range": [3.0, 2.4, 2.1], "range_without_RPBE": [2.8, 2.3, 2.0]}}}, "in_rev-vdW-DF2": {"apart": {"CCHCHC*": "C to 3 Rh (×2); C to 1 Rh (×2)", "O*": "O to 2 Rh", "CCHCC*": "C to 4 Rh (×2); C to 2 Rh; C to 1 Rh", "OH*": "O to 2 Rh"}, "along_the_path": {"before": {"eV_against_the_top_on_the_structures_mesh": -0.92, "parting_C2–H3_Å": 1.1, "forming_H3–O7_Å": 2.26, "bonded": "C to 3 Rh (×2); C to 1 Rh (×2); O to 2 Rh"}, "top": {"eV_against_the_top_on_the_structures_mesh": 0.0, "parting_C2–H3_Å": 1.87, "forming_H3–O7_Å": 1.02, "bonded": "C to 3 Rh (×2); C to 1 Rh (×2); O to 2 Rh"}, "after": {"eV_against_the_top_on_the_structures_mesh": -0.05, "parting_C2–H3_Å": 2.31, "forming_H3–O7_Å": 0.99, "bonded": "C to 3 Rh (×2); C to 1 Rh; O to 2 Rh"}}, "at_the_top": {"bonds_to_the_slab_Å": {"C1–Rh(s)": [1.97, 1.99, 2.11], "C2–Rh(s)": [2.35], "C4–Rh(s)": [2.5], "C6–Rh(s)": [1.95, 1.96, 2.11], "O7–Rh(s)": [2.04, 2.04]}, "own_bonds_Å": {"C1–C2": 1.37, "C2–C4": 1.41, "C4–H5": 1.09, "C4–C6": 1.44, "H3–O7": 1.02}, "bader_charge_e": -1.19, "bader_charges_e": {"C1": -0.33, "C2": -0.19, "H3": 0.55, "C4": 0.02, "H5": 0.08, "C6": -0.35, "O7": -0.96}, "work_function_eV": {"clean": 5.15, "with_it": 5.13}, "d_band_centre_of_the_bonded_atoms_when_clean_eV": -1.71, "largest_move_of_a_slab_atom_Å": 0.18, "wavenumbers_cm-1": "32i 160 235 294 311 352 388 417 445 460 486 611 797 914 974 1039 1082 1240 1380 2683 3045", "structure_Å": "C1 0.00 0.00 0.30; C2 0.72 -0.46 1.37; H3 -0.02 -2.17 1.56; C4 1.96 0.00 1.85; H5 2.45 -0.45 2.72; C6 2.66 0.94 1.01; O7 -0.57 -3.02 1.45; Rh(s) -0.63 -0.94 -1.34; Rh(s) 1.89 -0.14 -0.64; Rh(s) -0.29 1.71 -0.63; Rh(s) 2.18 2.59 0.09; Rh(s) 4.39 0.77 0.11; Rh(s) -2.04 -2.66 0.08; Rh(s) 0.14 -4.33 0.06"}}, "run_times": ["a search for a fragment's poses with the learned potential PET-MAD (78 atoms): 476 s on 16 vCPUs (AMD EPYC).", "a search for a step's saddles with the learned potential PET-MAD (79 atoms): 876 s on 16 vCPUs (AMD EPYC).", "rev-vdW-DF2 search for a saddle and its ends in our DFT code, with the learned potential PET-MAD choosing the steps (79 atoms): 3,043 s on 16 vCPUs (AMD EPYC).", "rev-vdW-DF2 relaxation of a slab in our DFT code (72 atoms): 34 s on 16 vCPUs (AMD EPYC).", "rev-vdW-DF2 single point on a slab in our DFT code, with a search for lower electronic states, 3 runs (72 to 79 atoms): 25 to 363 s each on 16 vCPUs (AMD EPYC, Intel Xeon).", "r²SCAN+rVV10 single point on a slab in our DFT code, with a search for lower electronic states, 2 runs (72 to 79 atoms): 122 to 146 s each on 16 vCPUs (AMD EPYC).", "optB88-vdW single point on a slab in our DFT code, with a search for lower electronic states, 2 runs (72 to 79 atoms): 38 to 53 s each on 16 vCPUs (AMD EPYC).", "RPBE single point on a slab in our DFT code, with a search for lower electronic states, 2 runs (72 to 79 atoms): 29 to 67 s each on 16 vCPUs (AMD EPYC, Intel Xeon).", "searches for saddles and their ends with a learned potential, and not DFT (79 atoms): 28 s on one shared H100.", "rev-vdW-DF2 force constants of an adsorbate by finite differences in our DFT code, 2 runs (79 atoms): 286 to 523 s each on 16 vCPUs (AMD EPYC)."]}